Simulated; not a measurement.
{"formula": "Cu2InAlTe4", "space_group": "I-4", "property": "surface energy and band edges", "of": {"face": "(1 0 1)", "terminations": ["Te, with In at 0.77 Å beneath it as cut", "Cu, with Te at 0.78 Å beneath it as cut"]}, "method": {"name": "r²SCAN+rVV10 on a slab, with HSE06 for the band edges that are marked so", "program": "dft", "known_error": "In our tests on ten faces, ionisation energies were on average 0.4 eV off in HSE06 and 0.8 in r²SCAN, and up to 1.1 and 1.7 too low (MgO), and seven faces' affinities 0.3 and 0.4 eV off on average, and up to 0.9 and 1.2; the surface energy is untested."}, "notes": ["The cut breaks 7.2 Cu–Te (2.56 to 2.58 Å) and 2.4 In–Te (2.80 Å) bonds per nm², for the two new faces together.", "The slab's two sides differ, so its energy and stress are their means, and any pair of numbers is in the order of the terminations.", "The slab is bare and stoichiometric. A learned potential (PET-OMat) chose its cut and starting positions, from which r²SCAN+rVV10 relaxed it, with its middle held. A reconstruction may have been missed.", "The remaining notes are on the crystal's structure and ground state.", "r²SCAN+rVV10 puts Cu's and Ag's filled d levels too high, so such a compound's gap is typically 0.6 to 1.1 eV too narrow, and can close.", "With spin–orbit coupling a gap in r²SCAN+rVV10 is usually too narrow, so it needn't be nearer the real one than the gap without."], "caution": "Some of these results are doubtful; see the notes after them.", "structure": {"cell": {"a": 6.106, "c": 12.182}, "sites": [["Cu", "2a", 0, 0, 0], ["Cu", "2c", 0, 0.5, 0.25], ["In", "2b", 0, 0, 0.5], ["Al", "2d", 0, 0.5, 0.75], ["Te", "8g", 0.2286, 0.2372, 0.1303]], "relaxed_in": "r²SCAN+rVV10", "starting_structure": "a calculated one, made by putting other elements into a structure from the Materials Project or the Crystallography Open Database and relaxing it with the learned potential PET-OMat", "slab": {"atoms": 32, "thickness_A": 21.8, "surface_cell": {"a": 6.11, "b": 7.47, "gamma": 114.1}}}, "values": {"mean_surface_energy_J_per_m2": 0.53, "ionisation_energy_eV": [4.91, 4.9], "electron_affinity_eV": [3.93, 3.92], "ionisation_energy_hse06_eV": [5.27, 5.3], "electron_affinity_hse06_eV": [3.72, 3.75], "mean_tensile_surface_stress_averaged_over_directions_N_per_m": 0.2, "outer_atoms_move_out_from_slab_middle_A": [{"Te": 0.01}, {"Cu": -1.23}]}, "ground_state": {"method": "r²SCAN+rVV10", "program": "dft", "energy_above_hull_meV_per_atom": 2, "magnetic_order": "none"}, "notes_on_the_results": {"notes": ["Relaxing forms new Cu–Cu bonds of 2.71 Å.", "It moves Cu atoms by up to 1.5 Å, so the values are of a face that has rearranged, and may no longer end as it was cut.", "The values leave out spin–orbit coupling, which takes the crystal's gap from 0.99 to 0.81 eV, and can move both band edges.", "Another cut of this face gives 0.56 J/m², as the mean of its two sides."]}, "run_times": {"this_property": ["The learned potential PET-OMat, first guess at the structure, which DFT may not use (8 atoms): 9 s on 4 vCPUs (AMD EPYC).", "The learned potential PET-OMat, screening and relaxations of candidate slabs, 3 runs (at most 128 atoms): from 55 s (1 face) to 4.2 min (14 faces) on 16 vCPUs, summing to 6.4 min.", "r²SCAN+rVV10 single point, 22 runs: from 18 s (24 atoms, 9 k-points, cell with vacuum) to 3.0 min (64 atoms, 49 k-points, cell with vacuum) on 16 vCPUs (AMD EPYC), summing to 20 min.", "r²SCAN+rVV10 single point, 3 runs (8 atoms): from 18 s (128 k-points) to 21 s (150 k-points) on 4 vCPUs (AMD EPYC), summing to 58 s.", "r²SCAN+rVV10 relaxation in a fixed cell, 8 runs (cell with vacuum): from 35 s (24 atoms, 9 k-points, 5 steps) to 2.8 min (64 atoms, 9 k-points, 8 steps) on 16 vCPUs (AMD EPYC), summing to 10 min.", "r²SCAN+rVV10 single point with band energies, 4 runs (bands at 20 k-points, cell with vacuum): from 81 s (32 atoms, 20 k-points) to 4.7 min (64 atoms, 16 k-points) on 16 vCPUs (AMD EPYC), summing to 9.2 min.", "r²SCAN+rVV10 single point with band energies (8 atoms, 75 k-points, bands at 1 k-point): 7 s on 4 vCPUs (AMD EPYC).", "HSE06 single point with band energies (8 atoms, 75 k-points, bands at 2 k-points): 34 s on 16 vCPUs (AMD EPYC).", "HSE06 single point, 3 runs (24 atoms, 9 k-points, cell with vacuum): 9.8 to 11 min each on 16 vCPUs (AMD EPYC), summing to 32 min.", "HSE06 single point (48 atoms, 4 k-points, cell with vacuum): 33 min on 32 vCPUs (AMD EPYC).", "Together these used 39 vCPU-hours.", "These runs were for 5 cuts of its faces together."]}}